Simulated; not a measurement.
{"formula": "Cu2CoSn3S8", "space_group": "R-3m", "property": "surface energy and work function", "of": {"face": "(0 1 -1 2)", "terminations": ["half a plane of Cu, with S at 1.22 Å beneath it as cut", "half a plane of Cu, with CoSnS4 at 1.19 Å beneath it as cut"]}, "method": {"name": "r²SCAN on a slab", "program": "dft", "known_error": "In our r²SCAN tests on four faces of Fe and Ni, work functions were 0.25 to 1.0 eV too low, and Fe's mean surface energy matched measurement; other magnets' are untested."}, "notes": ["The slab was started in the crystal's magnetic order, and no other was tried at the face.", "The surface stress is rough: in our test on one face of a metal, it went from 0.8 to 1.9 N/m with the mesh and the thickness.", "The moments are sizes, for each element's outermost atoms, however deep those lie. Each is within a sphere whose radius is about 0.4 of its atom's shortest bond, so a change in that bond at the face changes the value by that alone.", "The cut leaves half of one plane on each side, and a face that ends in a whole plane can have very different values.", "The cut breaks 5.7 Sn–S (2.56 to 2.59 Å), 3.8 Cu–S (2.31 to 2.34 Å) and 1.9 Co–S (2.40 Å) bonds per nm², for the two new faces together.", "The slab's two sides differ, so its energy and stress are their means, and any pair of numbers is in the order of the terminations.", "The slab is bare and stoichiometric. A learned potential (PET-OMat) chose its cut and starting positions, from which r²SCAN relaxed it, with its middle held. A reconstruction may have been missed, and no other thickness was tried.", "The values leave out spin–orbit coupling.", "The remaining notes are on the crystal's structure and ground state.", "Without a U, r²SCAN can turn an insulating sulfide or selenide with moments into a metal, as r²SCAN did GaV₄S₈ in our tests, though most such metals had no gap in HSE06 either.", "r²SCAN can give a metal moments that are too large, or that the real one lacks, and can choose the wrong order."], "caution": "Some of these results are doubtful; see the notes after them.", "values": {"mean_surface_energy_J_per_m2": 0.5, "work_function_eV": [5.0, 5.32], "mean_tensile_surface_stress_averaged_over_directions_N_per_m": 1.2, "outer_atoms_move_out_from_slab_middle_A": [{"Cu": -1.68}, {"Cu": -0.84}], "moment_within_spheres_of_topmost_atoms_μB": [{"Co": 1.47}, {"Co": {"least": 0.61, "greatest": 1.02}}], "their_moment_within_spheres_in_the_crystal_μB": [{"Co": 1.2}, {"Co": 1.2}]}, "structure": {"cell": {"a": 7.297, "c": 17.676}, "sites": [["Cu", "6c", 0, 0, 0.3844], ["Co", "3a", 0, 0, 0], ["Sn", "9d", 0.5, 0, 0.5], ["S", "6c", 0, 0, 0.2519], ["S", "18h", 0.1548, 0.8452, 0.0791]], "relaxed_in": "r²SCAN", "starting_structure": "a calculated one from the Materials Project", "slab": {"atoms": 56, "thickness_A": 10.3, "surface_cell": {"a": 7.3, "b": 14.49, "gamma": 90.0}}}, "ground_state": {"method": "r²SCAN", "program": "dft", "energy_above_hull_meV_per_atom": 2, "magnetic_order": "ferromagnetic"}, "notes_on_the_results": {"notes": ["Relaxing moves Cu atoms by up to 1.7 Å, so the values are of a face that has rearranged, and may no longer end as it was cut.", "Another cut of this face gives 0.5 J/m², as the mean of its two sides.", "The remaining notes are on the crystal's structure and ground state.", "The Co ions lie on a symmetry axis and, by a rough count from the net moment, may have their d level partly filled. Uniform strains that split it led to no clearly lower state, but no run started from a Jahn–Teller distortion that alternates from ion to ion. So r²SCAN could have missed a gap that needs such a distortion, or an order of the orbitals or charges."]}, "run_times": {"this_property": ["The learned potential PET-OMat, first guess at the structure, which DFT may not use (14 atoms): 8 s on 4 vCPUs (AMD EPYC).", "The learned potential PET-OMat, screening and relaxations of candidate slabs, 3 runs (at most 96 atoms): from 77 s (1 face) to 4.8 min (13 faces) on 16 vCPUs, summing to 8.4 min.", "r²SCAN relaxation in a fixed cell, 6 runs (spin-polarised, cell with vacuum): from 89 s (28 atoms, 25 k-points, 9 steps) to 6.7 min (56 atoms, 15 k-points, 17 steps) on 16 vCPUs, summing to 20 min.", "r²SCAN single point, 10 runs: from 32 s (14 atoms, 704 k-points, spin-polarised) to 6.8 min (56 atoms, 32 k-points, spin-polarised, cell with vacuum) on 16 vCPUs, summing to 32 min.", "r²SCAN single point with band energies, 4 runs (cell with vacuum): from 69 s (28 atoms, 64 k-points, bands at 7 k-points, spin-polarised) to 4.7 min (28 atoms, 64 k-points, bands at 16 k-points, spin-polarised) on 16 vCPUs, summing to 12 min.", "Together these used 19 vCPU-hours.", "These runs were for 5 cuts of its faces together."]}}